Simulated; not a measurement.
{"material": "amorphous SiO₂/largely crystalline HfO₂ with an oxide layer of 75% Ti and 25% V", "family": "dipole layers between amorphous silica and largely crystalline hafnia", "design": {"dopant": "V", "codopant": "Ti", "share": 75}, "added_cations_1e14_per_cm2": {"Ti": 5.44, "V": 1.81}, "method": "Learned potentials made this structure. NEP89 quenched the two films, and PET-MAD relaxed them, and then, with every mass set to 25 u, melted the middle of the stack at 5000 K, held it at 3200 K for 4.5 ps, cooled it to 1400 K in 9 ps and then to 100 K, and relaxed it. r²SCAN at 500 eV (PAW, Γ point, dipole correction) then relaxed it for up to 12 steps, towards 0.12 eV/Å. Atoms tagged 0 stayed where the potentials put them, and those tagged 2 moved as one body. The undoped stacks' and crystalline oxides' values were calculated beforehand in the DFT code, with the same PAW files. A threshold shift is the vacuum step of a blank, which is the same stack with a layer of HfO₂, less this stack's.", "check_against_measurements": "This method missed its check: for six elements, differences between mean shifts were 0.32 V off, where 0.25 was allowed and predicting no change gives 0.44. That supports a large change's direction, and not its size. The other quantities are unchecked. Measured with Ti alone, in other stacks: about +0.25 V for 1 nm of its oxide (Maeng et al., Applied Physics Letters 96, 082905, 2010). No measured shift was compared for V.", "limits": "There is no silicon channel, gate metal or fixed charge, and the layer was put at the interface by hand. The potentials have no explicit long-range electrostatics. PET-MAD's energies favour large dipoles more than r²SCAN's do, so it probably exaggerates differences between layers. The slab's free faces can set its gap. The melt's height is fixed by an assumed volume for each oxide, which the added thickness mostly repeats.", "note": "This is one small glass. Its step scatters from glass to glass by 0.6 to 1.2 V, depending on the layer, so only the mean of many is a prediction. A state's shares are as the DFT code divides it among the atoms, and another division would give other shares.", "zero_of_the_shifts": "The blank only adds HfO₂ to HfO₂, which should shift nothing, yet its vacuum step lies 0.26 ± 0.05 V from that of the stack with no layer, for an unknown cause. So the zero of these shifts is unsure by about that much, and those from the blank were mostly more negative than the measured ones. This layer's mean shift is negative from the blank and positive from the stack with no layer, so the calculation doesn't show which way it moves a threshold.", "threshold_shift_of_all_cells_V": {"mean": -0.18, "standard_error": 0.066, "cells": 126, "mean_from_the_stack_with_no_layer": 0.095}, "r2SCAN": {"vacuum_step_hafnia_less_silica_eV": -1.216, "slab_gap_eV": 2.348, "highest_filled_state_shares": {"O": 0.95, "Si": 0.0, "Hf": 0.05, "Ti": 0.0, "V": 0.0}, "lowest_empty_state_shares": {"O": 0.22, "Si": 0.01, "Hf": 0.0, "Ti": 0.06, "V": 0.71}, "threshold_shift_V": 0.209, "largest_force_left_eV_per_angstrom": 0.098, "dopants": {"Ti": {"effective_coordination_number": 4.16, "oxygen_bond_angstrom": 1.862, "share_of_its_oxygens_on_Si": 0.09, "share_of_its_oxygens_on_Hf": 0.74}, "V": {"effective_coordination_number": 3.84, "oxygen_bond_angstrom": 1.731, "share_of_its_oxygens_on_Si": 0.22, "share_of_its_oxygens_on_Hf": 0.33}}, "Si_O_Si_bridges": 46, "oxygens_on_one_Si": 4, "O_O_bonds": 0}, "structure_from_the_learned_potentials": {"cell_angstrom": [10.5, 10.5, 29.0], "elements": "O Si O Si O O O O O O Si O Si O O O O Si O Si O O O Si O O Si O O O O Si Si Si O O Si O Si O O O O O O O Si Si Si O Si O Si Si O Si O O O O Si O Si Si O O O O O O Si O O Hf O O Hf Hf Hf Hf O Hf O O Hf O Hf Hf Hf Hf O Hf O O O Hf O O Hf Hf O O O O O O O O O O O Hf Hf O O O O O Hf O Hf Hf O Hf Hf O O O Hf O O O O O O O Hf O O O O O O O O Ti O Ti O V Ti O O O Ti Ti O V O O O O Ti O O O O O O", "tags": "0111001110100100101001000110011000001110001100011101000001111011111110112112122221121222211112211221122221221212112122212112111222211211111212111111111111111111111111111", "positions_angstrom": [[3.092, 1.121, 7.483], [0.388, 8.527, 11.511], [5.338, 5.859, 9.669], [5.776, 9.098, 10.705], [2.183, 6.984, 5.692], [3.866, 6.94, 7.732], [2.892, 0.889, 11.385], [10.428, 7.607, 10.255], [3.766, 0.413, 14.839], [9.058, 6.115, 8.401], [2.822, 9.914, 10.645], [5.565, 9.463, 7.325], [1.804, 0.98, 8.448], [0.481, 5.067, 9.932], [3.583, 2.873, 5.669], [0.832, 9.074, 6.33], [9.414, 1.397, 9.778], [8.568, 6.41, 6.891], [1.937, 10.118, 9.301], [7.041, 9.083, 7.886], [3.903, 4.361, 7.966], [0.047, 7.784, 12.908], [1.005, 6.893, 8.004], [4.42, 4.039, 6.452], [9.868, 6.897, 6.001], [5.728, 7.713, 11.526], [6.79, 1.323, 11.558], [9.535, 0.22, 5.322], [8.294, 2.97, 7.952], [1.681, 2.215, 9.467], [4.264, 9.382, 10.197], [8.001, 0.454, 5.855], [0.483, 0.132, 6.057], [3.167, 1.306, 5.878], [6.786, 10.088, 5.117], [8.024, 4.979, 6.268], [1.767, 5.064, 10.916], [6.933, 5.45, 11.732], [8.249, 4.555, 11.866], [7.524, 7.674, 7.133], [7.779, 2.079, 5.676], [0.487, 0.898, 7.504], [6.869, 8.969, 9.489], [9.482, 5.552, 12.07], [7.997, 10.326, 7.384], [5.934, 3.531, 6.658], [3.774, 6.914, 6.088], [8.245, 2.49, 9.487], [1.859, 2.113, 11.078], [1.992, 8.834, 11.516], [7.532, 3.424, 6.6], [4.397, 5.424, 12.143], [3.947, 5.738, 8.839], [5.308, 9.598, 5.728], [4.627, 8.132, 5.376], [0.841, 7.464, 6.48], [4.285, 0.281, 5.31], [6.855, 1.769, 9.97], [6.146, 10.342, 11.661], [10.07, 9.893, 11.411], [9.691, 0.942, 11.318], [4.343, 5.45, 5.624], [10.466, 6.418, 9.161], [5.564, 6.117, 11.267], [8.473, 3.735, 10.499], [1.486, 5.682, 12.443], [2.385, 3.621, 11.417], [2.825, 5.864, 9.998], [8.32, 1.182, 12.124], [1.712, 0.873, 5.245], [10.49, 6.186, 13.148], [8.144, 3.69, 13.233], [3.777, 3.136, 21.876], [3.569, 6.698, 16.44], [2.045, 3.534, 14.208], [8.978, 8.382, 23.831], [1.326, 8.435, 18.435], [10.275, 3.131, 23.459], [2.363, 8.384, 22.358], [5.027, 3.132, 23.46], [6.498, 10.132, 22.069], [3.998, 9.762, 16.474], [0.453, 1.838, 11.836], [9.027, 6.631, 21.873], [9.296, 10.222, 19.762], [8.977, 1.384, 23.831], [10.274, 6.631, 23.459], [10.276, 10.131, 23.46], [7.612, 1.382, 22.355], [1.354, 5.101, 18.632], [2.581, 8.481, 20.147], [6.57, 1.109, 18.348], [1.938, 4.956, 16.617], [9.027, 10.13, 21.874], [3.729, 8.385, 23.834], [6.691, 4.999, 18.418], [10.36, 8.463, 19.973], [3.728, 4.888, 23.835], [2.362, 4.885, 22.359], [4.042, 6.474, 19.814], [6.097, 3.1, 18.506], [0.919, 4.882, 23.881], [3.728, 1.385, 23.833], [8.978, 4.883, 23.832], [1.25, 6.634, 22.07], [7.768, 9.904, 18.374], [9.028, 3.132, 21.872], [6.171, 8.381, 23.879], [8.568, 4.514, 17.605], [6.5, 3.131, 22.07], [3.208, 3.2, 18.897], [5.026, 10.131, 23.46], [1.83, 1.702, 18.496], [5.224, 1.236, 19.924], [6.17, 1.381, 23.882], [2.672, 6.758, 18.336], [1.249, 3.132, 22.072], [1.249, 10.134, 22.071], [7.613, 4.882, 22.355], [10.375, 9.876, 17.895], [2.362, 1.383, 22.359], [9.22, 6.668, 19.727], [7.856, 8.401, 20.298], [7.612, 8.382, 22.356], [3.963, 10.048, 19.834], [2.39, 8.392, 16.521], [0.024, 1.399, 19.679], [3.777, 10.133, 21.875], [5.026, 6.631, 23.459], [6.498, 6.631, 22.068], [3.778, 6.635, 21.875], [7.936, 1.431, 20.154], [8.59, 1.759, 17.717], [0.92, 8.382, 23.883], [7.828, 4.901, 20.122], [2.617, 1.115, 20.277], [9.299, 3.109, 19.433], [5.22, 4.843, 20.101], [0.557, 3.296, 18.17], [0.92, 1.381, 23.883], [0.155, 6.733, 18.206], [6.17, 4.881, 23.881], [5.217, 8.153, 20.014], [2.725, 10.292, 18.142], [5.018, 6.059, 17.861], [3.343, 4.732, 13.484], [5.188, 1.147, 16.82], [8.894, 4.637, 15.694], [5.318, 9.742, 18.227], [9.737, 0.692, 16.778], [1.374, 3.353, 15.836], [6.038, 2.478, 12.386], [0.807, 1.373, 16.52], [7.09, 4.507, 15.324], [4.602, 3.074, 19.959], [4.332, 1.978, 15.439], [9.971, 3.289, 15.521], [6.527, 3.269, 14.018], [10.285, 4.89, 19.953], [3.383, 6.062, 14.572], [4.713, 3.608, 14.331], [9.093, 0.113, 15.463], [6.684, 8.425, 18.854], [2.493, 5.181, 20.291], [10.015, 5.826, 14.643], [6.545, 1.922, 14.889], [4.919, 8.116, 16.057], [7.614, 6.93, 18.309], [2.933, 2.43, 16.535]]}, "structure_after_r2SCAN": {"cell_angstrom": [10.5, 10.5, 29.0], "elements": "O Si O Si O O O O O O Si O Si O O O O Si O Si O O O Si O O Si O O O O Si Si Si O O Si O Si O O O O O O O Si Si Si O Si O Si Si O Si O O O O Si O Si Si O O O O O O Si O O Hf O O Hf Hf Hf Hf O Hf O O Hf O Hf Hf Hf Hf O Hf O O O Hf O O Hf Hf O O O O O O O O O O O Hf Hf O O O O O Hf O Hf Hf O Hf Hf O O O Hf O O O O O O O Hf O O O O O O O O Ti O Ti O V Ti O O O Ti Ti O V O O O O Ti O O O O O O", "tags": "0111001110100100101001000110011000001110001100011101000001111011111110112112122221121222211112211221122221221212112122212112111222211211111212111111111111111111111111111", "positions_angstrom": [[3.092, 1.121, 7.483], [0.44, 8.518, 11.497], [5.359, 5.859, 9.637], [5.805, 9.082, 10.705], [2.183, 6.984, 5.692], [3.866, 6.94, 7.732], [2.922, 0.874, 11.365], [10.448, 7.589, 10.26], [3.953, 0.422, 14.771], [9.058, 6.115, 8.401], [2.857, 9.899, 10.622], [5.565, 9.463, 7.325], [1.804, 0.98, 8.448], [0.507, 5.056, 9.928], [3.583, 2.873, 5.669], [0.832, 9.074, 6.33], [9.453, 1.398, 9.771], [8.568, 6.41, 6.891], [1.96, 10.113, 9.289], [7.041, 9.083, 7.886], [3.903, 4.361, 7.966], [0.115, 7.795, 12.906], [1.005, 6.893, 8.004], [4.42, 4.039, 6.452], [9.868, 6.897, 6.001], [5.756, 7.688, 11.516], [6.84, 1.298, 11.568], [9.535, 0.22, 5.322], [8.294, 2.97, 7.952], [1.691, 2.212, 9.466], [4.303, 9.377, 10.184], [8.001, 0.454, 5.855], [0.483, 0.132, 6.057], [3.167, 1.306, 5.878], [6.786, 10.088, 5.117], [8.024, 4.979, 6.268], [1.793, 5.049, 10.916], [6.981, 5.424, 11.696], [8.323, 4.575, 11.819], [7.524, 7.674, 7.133], [7.779, 2.079, 5.676], [0.487, 0.898, 7.504], [6.891, 8.957, 9.486], [9.509, 5.607, 12.076], [7.997, 10.326, 7.384], [5.934, 3.531, 6.658], [3.774, 6.914, 6.088], [8.283, 2.489, 9.484], [1.893, 2.101, 11.072], [2.046, 8.801, 11.485], [7.532, 3.424, 6.6], [4.471, 5.355, 12.091], [3.947, 5.738, 8.839], [5.308, 9.598, 5.728], [4.627, 8.132, 5.376], [0.841, 7.464, 6.48], [4.285, 0.281, 5.31], [6.9, 1.781, 9.993], [6.187, 10.321, 11.663], [10.138, 9.889, 11.375], [9.74, 0.931, 11.305], [4.343, 5.45, 5.624], [10.475, 6.406, 9.16], [5.615, 6.096, 11.23], [8.556, 3.754, 10.462], [1.522, 5.649, 12.441], [2.429, 3.607, 11.402], [2.845, 5.866, 10.008], [8.373, 1.142, 12.118], [1.712, 0.873, 5.245], [10.562, 6.198, 13.137], [8.265, 3.652, 13.153], [4.108, 3.09, 21.796], [3.842, 6.689, 16.336], [2.291, 3.376, 14.178], [9.309, 8.336, 23.75], [1.604, 8.367, 18.359], [10.605, 3.085, 23.378], [2.694, 8.338, 22.277], [5.357, 3.086, 23.38], [6.829, 10.086, 21.988], [4.245, 9.735, 16.367], [0.489, 1.837, 11.834], [9.358, 6.584, 21.792], [9.574, 10.161, 19.677], [9.308, 1.338, 23.75], [10.605, 6.585, 23.378], [10.607, 10.084, 23.379], [7.942, 1.335, 22.274], [1.642, 5.024, 18.565], [2.916, 8.401, 20.051], [6.838, 1.069, 18.236], [2.118, 4.868, 16.533], [9.357, 10.084, 21.793], [4.06, 8.338, 23.753], [6.949, 4.956, 18.356], [10.676, 8.42, 19.902], [4.059, 4.842, 23.754], [2.693, 4.838, 22.278], [4.316, 6.457, 19.723], [6.366, 3.054, 18.406], [1.25, 4.836, 23.8], [4.059, 1.339, 23.753], [9.309, 4.837, 23.751], [1.58, 6.587, 21.989], [8.03, 9.852, 18.3], [9.359, 3.086, 21.792], [6.502, 8.335, 23.798], [8.86, 4.426, 17.614], [6.831, 3.085, 21.989], [3.46, 3.173, 18.861], [5.357, 10.085, 23.379], [2.1, 1.632, 18.437], [5.522, 1.185, 19.819], [6.501, 1.335, 23.801], [2.946, 6.689, 18.227], [1.58, 3.086, 21.991], [1.58, 10.088, 21.99], [7.944, 4.835, 22.275], [10.635, 9.801, 17.799], [2.692, 1.337, 22.278], [9.518, 6.6, 19.653], [8.174, 8.352, 20.209], [7.942, 8.336, 22.275], [4.264, 10.005, 19.746], [2.652, 8.352, 16.447], [0.31, 1.32, 19.587], [4.108, 10.087, 21.794], [5.356, 6.585, 23.378], [6.829, 6.585, 21.988], [4.109, 6.588, 21.794], [8.234, 1.395, 20.067], [8.85, 1.681, 17.613], [1.251, 8.336, 23.802], [8.119, 4.856, 20.054], [2.932, 1.07, 20.198], [9.577, 3.058, 19.36], [5.507, 4.81, 19.994], [0.824, 3.222, 18.097], [1.251, 1.335, 23.802], [0.436, 6.668, 18.145], [6.501, 4.834, 23.8], [5.537, 8.119, 19.956], [3.001, 10.241, 18.068], [5.31, 6.067, 17.772], [3.507, 4.644, 13.47], [5.407, 1.113, 16.75], [9.117, 4.6, 15.721], [5.587, 9.668, 18.112], [9.996, 0.617, 16.684], [1.559, 3.261, 15.806], [6.106, 2.44, 12.428], [1.065, 1.3, 16.434], [7.328, 4.47, 15.354], [4.884, 3.03, 19.875], [4.5, 1.976, 15.416], [10.169, 3.232, 15.462], [6.73, 3.236, 14.017], [10.587, 4.825, 19.885], [3.499, 6.013, 14.508], [4.93, 3.62, 14.373], [9.364, 0.036, 15.364], [6.969, 8.365, 18.773], [2.798, 5.162, 20.213], [10.162, 5.809, 14.641], [6.832, 1.893, 14.876], [5.142, 8.096, 15.873], [7.913, 6.867, 18.241], [3.15, 2.386, 16.561]]}, "run_times": ["melt and quench of 2 cells with the learned potential PET-MAD, 64 runs (169 atoms): 1,965 to 6,290 s each on 4 vCPUs (AMD EPYC, Intel Xeon).", "r²SCAN relaxation, 128 runs (169 atoms): 113 to 1,026 s each on 16 vCPUs (AMD EPYC, Intel Xeon).", "HSE06 single point, 4 runs (169 atoms): 698 to 1,092 s each on 16 vCPUs (AMD EPYC, Intel Xeon)."]}